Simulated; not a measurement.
{"formula": "Sr3SiO5", "space_group": "P4/ncc", "property": "vacancy", "of": {"defect": "Sr vacancy", "site": ["Sr", "8f", 0.0615, 0.9385, 0.25], "charge": 0}, "method": {"name": "r²SCAN supercell, relaxed in a fixed cell", "program": "dft", "known_error": "In 25 pure metals the vacancy's energy was 0.3 eV from the measured one on average and up to 1.1 eV off, and five vacancies other than O's in compounds with a gap were 0.2 to 1.1 eV too low; no alloy or metallic compound was checked, and of magnetic compounds only two oxides, whose O vacancies were 0.3 and 0.9 eV too high."}, "notes": ["It is in a supercell of 72 atoms that repeats every 9.8 Å.", "In the compound the chemical potential of Sr is at most its element's, and wherever it is lower, the vacancy costs less by as much.", "Only the neutral defect was calculated, though in a crystal with a gap a charged one may cost less.", "An element's sites are numbered in the order in which the structure lists them.", "The remaining notes are on the crystal's structure and ground state.", "The gap in r²SCAN is typically 20 to 30% too narrow, by our tests."], "caution": "Some of these results are doubtful; see the notes after them.", "values": {"formation_energy_with_its_atom_put_in_its_element_eV": 7.6, "the_same_with_no_atom_moved_eV": 9.29, "element_as": "fcc Sr (space group Fm-3m, ferromagnetic in r²SCAN, unlike the real metal; the moments lower that metal by about 8 meV per Sr atom)", "change_of_net_moment_muB": null}, "structure": {"origin_choice": 2, "cell": {"a": 6.954, "c": 10.789}, "sites": [["Sr", "4c", 0.25, 0.25, 0.0088], ["Sr", "8f", 0.0615, 0.9385, 0.25], ["Si", "4b", 0.75, 0.25, 0], ["O", "4c", 0.25, 0.25, 0.2797], ["O", "16g", 0.0911, 0.6519, 0.4079]], "relaxed_in": "r²SCAN", "starting_structure": "a measured one from the Crystallography Open Database"}, "ground_state": {"method": "r²SCAN", "program": "dft", "energy_above_hull_meV_per_atom": 6, "magnetic_order": "none"}, "notes_on_the_results": {"notes": ["Of the sites that DFT relaxed, the cheapest is Sr2.", "Relaxing moves the nearest atoms: 6 O by 0.08 to 0.24 Å outwards.", "It has no moment. A state with 2.0 μB lies 0.38 eV lower in this cell. It was set aside, since it lies higher once each has its estimated correction for band filling. That estimate is rough for such a vacancy, so its moment is unsure. The crystal's gap in r²SCAN is 4.65 eV, and the vacancy leaves 2.0 holes in the valence band or near it. Electrons or holes crowd the band of so small a cell, and an estimate of that, 0.91 eV, has been taken off the energy. Even so, the vacancy's energy can lie 0.5 eV from a lone one's.", "Many real oxides, nitrides and halides trap a hole on one or two anions beside a cation's vacancy, and a functional without exact exchange tends to spread it. So such a vacancy's empty levels may lie much deeper in the gap, and nothing here shows that it is a shallow acceptor.", "A learned potential (PET-OMat) gave DFT its first guesses, and found no other low minimum by pushing the atoms around this vacancy. From the undistorted crystal, DFT reached the same energy. Eight further starting structures for DFT had a new bond between two of the vacancy's anions. Those gave no clearly lower form. Also relaxed: Sr1, 0.14 eV higher (its largest move is O's 0.36 Å).", "The remaining notes are on the crystal's structure and ground state.", "Only estimates put some other structures of this formula higher, so one may still be lower. They rest partly on a stored DFT result in the DFT code's r²SCAN+rVV10, shifted by a fit to the scale of the DFT code's r²SCAN, and partly on a structure that a learned potential relaxed, and DFT didn't."]}, "run_times": {"this_property": ["The learned potential PET-OMat, relaxations of a supercell with a vacancy (71 atoms, 2 defect positions): 2.3 min on 16 vCPUs (AMD EPYC).", "r²SCAN relaxation in a fixed cell, 25 runs (8 k-points): from 22 s (71 atoms, 5 steps) to 2.3 min (71 atoms, spin-polarised, 7 steps) on 16 vCPUs (AMD EPYC), summing to 29 min.", "r²SCAN single point, 27 runs (71 atoms): from 20 s (8 k-points) to 2.0 min (8 k-points, spin-polarised) on 16 vCPUs (AMD EPYC), summing to 27 min.", "r²SCAN single point, 4 runs: from 18 s (36 atoms, 16 k-points) to 4.7 min (71 atoms, 8 k-points, spin-polarised) on 4 vCPUs, summing to 6.1 min.", "Together these used 16 vCPU-hours.", "Its runs, timed or not, include those on the perfect crystal, but not any shared ones behind its element's energy."]}}